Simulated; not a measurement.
{"formula": "TiSnO3", "space_group": "P2_1/m", "property": "band gap", "method": {"name": "HSE06, without phonons or spin–orbit coupling, but for the values that name the coupling", "program": "dft", "known_error": "In our tests on 25 oxides of early transition metals to which it gave 2 to 4 eV, HSE06 missed the measured gap, mostly an edge of absorption, by 0.4 eV on average, and was usually too wide."}, "notes": ["HSE06's band edges were sought on its k-mesh, at points where the ground state's bands lie at or near their edges, and where its own levels pointed to a narrower gap. So a place that symmetry doesn't fix is usually taken from those bands, and is only rough.", "The change that spin–orbit coupling makes to the gap is from HSE06 made self-consistent with it.", "Coordinates of k are in the reciprocal axes of the conventional cell."], "structure": {"cell": {"a": 6.151, "b": 3.658, "c": 6.702, "beta": 111.4}, "sites": [["Ti", "2e", 0.0178, 0.25, 0.1936], ["Sn", "2e", 0.4196, 0.25, 0.7225], ["O", "2e", 0.0532, 0.25, 0.902], ["O", "2e", 0.3091, 0.25, 0.3865], ["O", "2e", 0.8059, 0.25, 0.3269]], "relaxed_in": "r²SCAN+rVV10", "starting_structure": "a calculated one from the Alexandria database"}, "values": {"band_gap_eV": 3.09, "gap_type": "indirect", "valence_top_at": "zone-boundary point k = (0.5, 0, 0)", "conduction_bottom_at": "zone-boundary point k = (0.5, 0, −0.5)", "least_direct_gap_eV": 3.21, "least_direct_gap_at": "near k = (0.47, 0.11, 0)", "band_gap_with_spin_orbit_eV": 3.08, "least_direct_gap_with_spin_orbit_eV": 3.2}, "measured": ["Measured on TiSnO3 (R-3): band gap 1.82 eV (powder, diffuse reflectance)."], "ground_state": {"method": "r²SCAN+rVV10", "program": "dft", "energy_above_hull_meV_per_atom": 68, "band_gap_eV": 2.23, "band_gap_with_spin_orbit_eV": 2.22, "magnetic_order": "none"}, "notes_on_the_results": {"notes": ["The remaining notes are on the crystal's structure and ground state.", "Another structure of this formula, one from the Materials Project in space group R-3, lies 41 meV per atom below the crystal."]}, "run_times": {"this_property": ["HSE06 single point with band energies, 2 runs (10 atoms): 10 s (45 k-points, bands at 3 k-points) and 11 s (80 k-points, bands at 6 k-points) on 16 vCPUs (AMD EPYC).", "HSE06+SOC single point with band energies (10 atoms, 45 k-points, bands at 3 k-points): 63 s on 16 vCPUs (AMD EPYC).", "Together these used 22 vCPU-minutes."]}}